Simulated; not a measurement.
{"formula": "BaWO4", "space_group": "I4_1/a", "property": "the phonon spectrum, its stability, and the vibrational entropy and zero-point energy", "method": {"name": "harmonic phonons, starting from the crystal as relaxed in r²SCAN", "program": "dft", "settings": {"functional": "PBEsol"}, "run_in": "PBEsol", "as_run": ["The crystal was first relaxed again in that method, from 16.84 to 16.44 Å³ per atom.", "The LO–TO splitting is from Born charges and ε∞ found by perturbation theory with PBEsol."], "by_quantity": ["standard entropy: PBEsol, harmonic, at 298 K, on the crystal relaxed again in that", "heat capacity: PBEsol, harmonic, at constant volume, at 298 K, on the crystal relaxed again in that", "highest phonon at Γ without LO–TO splitting: PBEsol, harmonic, on the crystal relaxed again in that"], "in_general": "Force constants come from frozen waves, after relaxing the crystal again if the functional is another, and the LO–TO splitting from Born charges. Anharmonicity is left out, so a structure that heat keeps stable can have imaginary modes. Soft modes depend strongly on the cell, and therefore on the functional. Nine in ten simple crystals' entropies lie within 6% of measured ones (76 tests; CRC Handbook; Robie and Hemingway, 1995). The DFT code gives the forces and Born charges. Our own scripts find the force constants and frequencies at the calculated wavevectors. phonopy interpolates between them, and the scripts sum over its modes."}, "notes": ["Harmonic phonons with PBEsol, by frozen waves at 4 distinct wavevectors, interpolated by phonopy from a superlattice that is at least 11 Å across. The crystal was first relaxed again in that method, from 16.84 to 16.44 Å³ per atom. The LO–TO splitting is from Born charges and ε∞ found by perturbation theory with PBEsol.", "Dispersion: every mode's frequency in cm⁻¹ along three lines from Γ, in the reciprocal axes of the conventional cell, up to the wave that doubles the primitive cell. A point with * is interpolated. At ζ = 0 the modes have the field of a long wave along that line."], "values": {"has_no_imaginary_phonon_by_PBEsol": true, "lowest_optical_phonon_at_Γ_(negative_if_imaginary)_by_PBEsol_in_cm⁻¹": 59, "highest_phonon_at_Γ_without_the_LO_shift_by_PBEsol_in_cm⁻¹": 920, "lowest_phonon_among_the_waves_that_double_the_cell_(negative_if_imaginary)_by_PBEsol_in_cm⁻¹": 42, "most_imaginary_phonon_(negative_or_0_if_there_is_none)_by_PBEsol_in_cm⁻¹": 0, "top_of_the_phonon_spectrum_by_PBEsol_in_cm⁻¹": 924, "mean_phonon_frequency_by_PBEsol_in_cm⁻¹": 334, "ratio_of_the_lowest_phonon_gap's_upper_edge_to_its_lower_(1_if_there_is_no_gap)_by_PBEsol": 1.25, "zero-point_energy_by_PBEsol_in_meV_per_atom": 62.2, "vibrational_entropy_at_298_K_by_PBEsol_in_J/(K·mol_of_atoms)": 26.4, "harmonic_heat_capacity_at_298_K_by_PBEsol_in_J/(K·mol_of_atoms)": 19.4}, "structure": {"origin_choice": 2, "cell": {"a": 5.644, "c": 12.687}, "sites": [["Ba", "4a", 0, 0.25, 0.125], ["W", "4b", 0, 0.25, 0.625], ["O", "16f", 0.125, 0.0196, 0.7036]], "relaxed_in": "r²SCAN", "starting_structure": "a calculated one from the Materials Project"}, "notes_on_the_results": {"notes": ["Structure in PBEsol: {\"group\": \"I4_1/a\", \"origin\": 2, \"cell\": {\"a\": 5.606, \"c\": 12.551}, \"sites\": [[\"Ba\", \"4a\", 0, 0.25, 0.125], [\"W\", \"4b\", 0, 0.25, 0.625], [\"O\", \"16f\", 0.1284, 0.0188, 0.7045]]} Neighbours: Ba has 8 O (4 at 2.71 and 4 at 2.76 Å) [BaO₈ triangular dodecahedron]. W has 4 O at 1.79 Å [WO₄ tetrahedron]. O has 1 W at 1.79 Å and 2 Ba at 2.71 and 2.76 Å. The shortest Ba–W distance is 3.96 Å.", "Stability: no mode is imaginary at the wavevectors that were calculated, and the interpolation finds none between them, though it can miss a weak instability to a uniform strain.", "At Γ the optical modes are at 59, 77 (×2), 100 (×2), 103 (×2), 114, 129, 130 (×2), 156, 193 (×2), 202, 257, 292 (×2), 319, 322, 337, 342 (×2), 368, 377, 790 (×2), 795, 800 (×2), 821, 919 and 920 cm⁻¹. That is without the field of a longitudinal wave, which raises no mode above the highest. The whole spectrum's top is 924 cm⁻¹.", "On the zone's boundary, where a wave doubles the cell, the lowest mode at each point is 42 cm⁻¹ at q = (0, 0, 1), 47 cm⁻¹ at q = (1/2, 0, 1/2) and 50 cm⁻¹ at q = (1/2, 1/2, 0). The softest has 49% of its kinetic energy on W, 30% on Ba and 21% on O, and moves the atoms mostly perpendicular to c. Here q is in the reciprocal axes of the conventional cell.", "Branches, with each element's share of their kinetic energy: 18 from 0 to 206 cm⁻¹ (40% O, 33% Ba, 27% W); 10 from 257 to 378 cm⁻¹ (95% O); 6 from 787 to 886 cm⁻¹ (88% O, 12% W); 2 from 915 to 924 cm⁻¹ (100% O). The widest gap between them spans 409 cm⁻¹. The lowest gap runs from 206 to 257 cm⁻¹, and the frequency of its upper edge is 1.25 times that of its lower edge.", "The mean frequency is 334 cm⁻¹. By element it is 101 for Ba, 186 for W and 430 for O. At 298 K the root-mean-square displacement along one axis, averaged over all directions, is 0.096 Å for Ba, 0.092 Å for W and 0.121 Å for O.", "The zero-point energy is 62.2 meV per atom, and the vibrational free energy, with it, is 20 meV per atom at 298 K, −88 at 600 K and −286 at 1000 K. At 298 K the entropy is 26.4 and the heat capacity at constant volume 19.4 J/(K·mol of atoms), which is 78% of 3R. These leave out anharmonicity and thermal expansion.", "Along (ζ, 0, 0), ζ = 0: 0 (×3), 59, 77 (×2), 100 (×2), 103, 114, 120, 129, 130, 156, 156, 193 (×2), 202, 257, 292, 314, 319, 322, 337, 342 (×2), 368, 377, 790 (×2), 795, 800, 821, 886, 919, 920; ζ = 1/2*: 55, 58, 59, 66, 80, 86, 88, 96, 104, 110, 118, 126, 151, 162, 167, 171, 182, 193, 276, 298, 300, 322, 324, 336, 347, 348, 358, 361, 790, 793, 799, 806, 818, 877, 919, 920; ζ = 1: 42 (×2), 62 (×2), 75 (×2), 86 (×2), 115 (×2), 120 (×2), 153 (×2), 163 (×2), 165 (×2), 295 (×2), 313 (×2), 333 (×2), 345 (×2), 371 (×2), 787 (×2), 803 (×2), 853 (×2), 919 (×2).", "Along (ζ, ζ, 0), ζ = 0: as above; ζ = 1/4*: 31, 41, 62, 72, 75, 83, 87, 97, 98, 120, 120, 132, 137, 159, 165, 176, 188, 205, 262, 292, 301, 326, 331, 333, 340, 343, 356, 376, 792, 798, 801, 804, 813, 874, 918, 920; ζ = 1/2: 50 (×2), 66 (×2), 80 (×2), 85 (×2), 106 (×2), 124 (×2), 150 (×2), 169 (×2), 188 (×2), 281 (×2), 314 (×2), 335 (×2), 346 (×2), 362 (×2), 797 (×2), 807 (×2), 837 (×2), 919 (×2).", "Along (0, 0, ζ), ζ = 0: 0 (×3), 59, 77 (×2), 100 (×2), 103 (×2), 129, 130 (×2), 138, 156, 193 (×2), 202, 284, 292 (×2), 319, 322, 337, 342 (×2), 377, 378, 790 (×2), 800 (×2), 821, 878, 919, 920; ζ = 1/2*: 27 (×2), 44, 70 (×2), 71, 91 (×2), 110 (×2), 125, 131, 139 (×2), 155, 182 (×2), 189, 293 (×2), 294, 325, 327, 330, 343 (×2), 375, 375, 788 (×2), 802 (×2), 832, 871, 919, 920; ζ = 1: 42 (×2), 62 (×2), 75 (×2), 86 (×2), 115 (×2), 120 (×2), 153 (×2), 163 (×2), 165 (×2), 295 (×2), 313 (×2), 333 (×2), 345 (×2), 371 (×2), 787 (×2), 803 (×2), 853 (×2), 919 (×2)."]}, "run_times": {"this_calculation": ["PBEsol single point, 45 runs: from 2 s (12 atoms, 4×4×4 k-mesh) to 43 s (24 atoms, 32 k-points) on 4 vCPUs, summing to 15 min.", "PBEsol relaxation (12 atoms, 4×4×4 k-mesh, 6 steps): 39 s on 4 vCPUs (Intel Xeon).", "PBEsol single point with band energies, 2 runs (12 atoms, 4×4×4 k-mesh): 7 s (bands at 6 k-points) and 15 s (bands at 44 k-points) on 4 vCPUs (Intel Xeon).", "PBEsol DFPT permittivity and Born charges with their ground state (12 atoms, 4×4×4 k-mesh): 24 s on 16 vCPUs (Intel Xeon).", "phonopy, phonon spectrum and thermal properties from given force constants (12 atoms): 6 s on 4 vCPUs (AMD EPYC).", "phonopy, phonon dispersion from given force constants (12 atoms): 2 s on 4 vCPUs (AMD EPYC).", "Together these used 70 vCPU-minutes."]}}